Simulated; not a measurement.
{"formula": "CaLaPd5As2", "space_group": "P4/mmm", "property": "orbital make-up of the electronic states", "method": {"name": "r²SCAN, with Löwdin's projections of the states", "program": "our DFT code", "known_error": "In our tests on 61 crystals, our DFT code and VASP agreed within 0.05 eV on a centre and 1 point on a share nine times in ten, but another choice of orbitals often changes a share by 10 to 60% of itself, and typically moves a centre by 0.1 eV, or by 0.3 for an early metal's d and 0.7 for a metal's p."}, "notes": ["Our DFT code projects the states on free atoms' orbitals, made orthogonal by Löwdin's method, and our own script averages over energy, so counts and shares are approximate.", "A shell's centre is the mean energy of the middle 80% of its filled states, over all its element's atoms, and its marks are the means around their 10% and 90% points. Its count includes its share of the bonds, so a formally empty shell has one too.", "Energies are from the Fermi level, and states are counted down to −12 eV, or −17 for La 5d, As 4s and As 4p. A shell may have gaps between its marks, so its centre is a mean and needn't be a level. Weight in a distant band can pull a mark far out, and the centre too.", "Densities of states are of both spins, and are converged to about 5%, except beside narrow peaks and in dips. Those at the Fermi level are averaged over about 0.1 eV, so beside a steep edge they take in its tail.", "The rest of the states lies in shells that aren't named, such as most elements' outer s, or in no orbital, as between the atoms. Most metals' empty p shells aren't projected on, so their neighbours' counts and shares take in part of that weight.", "The empty d shell of Ca is projected on for the shares, and not for the counts.", "The d shells of Ca and La are wide enough to take in part of the neighbours' states, so their weight in the filled states and at the Fermi level can be too high.", "The f shell of La is empty in the free atom, so its count is mixed in from other states, and its weight in the filled states and at the Fermi level depends much on the projection."], "structure": {"cell": {"a": 4.345, "c": 8.812}, "sites": [["Ca", "1a", 0, 0, 0], ["La", "1b", 0, 0, 0.5], ["Pd", "1c", 0.5, 0.5, 0], ["Pd", "4i", 0, 0.5, 0.2212], ["As", "2h", 0.5, 0.5, 0.3551]], "relaxed_in": "r²SCAN", "starting_structure": "a calculated one from the Alexandria database"}, "values": {"filled_shells": {"La 5d": {"electrons_per_atom": 2.0, "centre_eV": -3.11, "lower_mark_eV": null, "upper_mark_eV": -0.5}, "La 4f": {"electrons_per_atom": 0.2, "centre_eV": -2.48, "lower_mark_eV": -5.2, "upper_mark_eV": -0.5}, "Pd 4d": {"electrons_per_atom": 9.4, "centre_eV": -3.06, "lower_mark_eV": -4.7, "upper_mark_eV": -1.5}, "As 4s": {"electrons_per_atom": 1.5, "centre_eV": -12.04, "lower_mark_eV": -13.2, "upper_mark_eV": -6.4}, "As 4p": {"electrons_per_atom": 3.6, "centre_eV": -4.3, "lower_mark_eV": -6.3, "upper_mark_eV": -0.9}}, "states_at_the_fermi_level_per_eV_per_atom": 0.22, "mean_states_per_eV_per_atom_in_ranges_from_the_fermi_level": {"−1.5 to 0 eV": 0.52, "−0.3 to 0 eV": 0.22, "0 to 0.3 eV": 0.31, "0 to 1.5 eV": 0.38}, "shares_at_the_fermi_level_percent": {"Pd 4d": 39, "As 4p": 21, "La 5d": 13, "Ca 3d": 5, "As 4s": 3, "La 4f": 2, "the rest": 16}, "states_at_the_fermi_level_per_eV_per_atom_of_its_element": {"Ca 3d": 0.094, "La 5d": 0.27, "La 4f": 0.039, "Pd 4d": 0.16, "As 4s": 0.034, "As 4p": 0.22}}, "ground_state": {"method": "r²SCAN", "program": "our DFT code", "energy_above_hull_meV_per_atom": 64, "magnetic_order": "none"}, "notes_on_the_results": {"notes": ["Part of La 5d lies far down, among the s bands, which pull its lower mark down to −8.5 eV, so that isn't given as a value.", "Within 1.5 eV of the Fermi level the density of states, per eV and atom and averaged over about 0.1 eV, is highest (0.96) at the lower end of that range. Within 1.5 eV of the Fermi level it is lowest (0.20) at −0.10 eV."]}, "run_times": {"this_property": ["Our DFT code, r²SCAN single point with density of states, 2 runs (9 atoms, 256 k-points, 1,800-point k-mesh for the density of states): 19 to 26 s each on 16 vCPUs.", "Of these, the runs added for the analysis of the shells (methods run: r²SCAN) used 6.9 vCPU-minutes.", "Of these, the runs added for the analysis of the Fermi level (methods run: r²SCAN) used 5.1 vCPU-minutes.", "A calculation may also rest on runs that weren't added for it."]}}